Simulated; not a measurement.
{"title": "HF breaking the last Ge–Ge back bond of (*Ge)Ge(OH)₃, on Ge(100)-(2×1), with one H on each dimer atom (after 2 H₂O)", "sort": "cleavage of the last back bond", "process": "chemical etching, by neutral molecules or atoms in a vacuum, with no ions, light or solvent", "equation": "(*Ge)Ge(OH)₃ + HF(g) → *GeH + GeF(OH)₃(g)", "notation": "A star marks an atom that is bound to the rest of the solid, a dot a dangling bond, and (g) one molecule or atom in the gas.", "surface": "Ge(100)-(2×1), with one H on each dimer atom. On the reacting Ge atom, OH took the place of H. The surface had already been through (*Ge)₂(*GeH)Ge(OH) + H₂O(g) → (*Ge)₂Ge(OH)₂ + *GeH₂. Then came (*Ge)₂Ge(OH)₂ + H₂O(g) → (*Ge)Ge(OH)₃ + *GeH. Each earlier step gave the lowest such product that a search found, whatever its barrier.", "molecules": ["HF, hydrogen fluoride"], "series": [{"series": "A molecule breaks one of a surface atom's bonds (the proton's relay: none; the surface: Ge(100)-(2×1), with one H on each dimer atom; the site: 1; the bond: to *Ge (a back bond); the atom's end groups: (OH)₃; the atom's bonds to the solid: 1; the earlier steps: 2 × H₂O)", "what_changes": "the etchant", "here": "HF"}, {"series": "A molecule breaks one of a surface atom's bonds (the etchant: HF; the proton's relay: none; the atom's end groups: (OH)₃; the atom's bonds to the solid: 1; the earlier steps: 2 × H₂O; the kind of bond: one to the solid)", "what_changes": "the surface and its site", "here": "Ge(100)-(2×1), with one H on each dimer atom; site 1; (*Ge)Ge(OH)₃; bond to *Ge (a back bond)"}, {"series": "A molecule breaks one of a surface atom's bonds (the etchant: HF; the proton's relay: none; the surface: Ge(100)-(2×1), with one H on each dimer atom; the site: 1; the atom's end groups at first: (OH); the kind of bond: one to the solid; the earlier steps' gas: H₂O)", "what_changes": "the number of earlier steps on that atom, and where an atom has unlike bonds the one that breaks", "here": "2, (*Ge)Ge(OH)₃, bond to *Ge (a back bond)"}], "method": {"slab": "The slab was cut from the bulk crystal, with 7 atomic layers and an H-capped back. The lowest 2 layers and their H are held. For this record DFT relaxed all but the 32 held atoms of the slab's 87 (Ge₅₆H₂₈O₃), in a periodic cell of 11.31 by 11.31 Å at 90° (1.28 nm²) that is 27.5 Å high. The cell's sides and the held atoms' places were set beforehand, with our DFT code, another plane-wave PAW code.", "dft": "Plane-wave PAW DFT in VASP 6.6.1, with a cutoff of 500 eV, a 2×2 mesh of k-points shifted from Γ by 0.5 and 0.5 of a step, Gaussian smearing of 0.01 eV and a dipole correction. Each gas is one molecule in a box, at the same cutoff. The PAW datasets are VASP's F_GW_new, Ge_GW, Ge_d, H_GW and O_GW_new, whose projectors are applied in real space on slabs. Of an element's two, the one with the d shell as valence is for its atoms in the bonds that the search named, those that leave, those bound to N, O or F before the step, and a gas's. Structures were converged on r²SCAN+rVV10's own forces, to 0.045 eV/Å unless a doubt says otherwise, by our optimiser, in which a learned potential only chooses the next point. Each energy is then a single point from a fresh start, with its total moment held at a whole number. Where a closed shell on a slab had orbitals that polarise easily, or a narrow gap, a start with opposed moments was tried too, and a triplet if that won, if the gap was narrow or, in r²SCAN+rVV10, if one atom had filled and empty levels close together. A molecule with a small gap was tried at other total moments. Other methods began from r²SCAN+rVV10's moments, and on a slab kept an open shell's total. The lowest state is given, and that search can miss a lower one. The values in HSE06-D3(BJ), rev-vdW-DF2 and RPBE are such single points on r²SCAN+rVV10's structures, and not those methods' own minima or saddles. RPBE has no dispersion term, so can put a state that dispersion binds, as it does a large adsorbed molecule, far too high. Short launches in RPBE start each run, seed its spins, and print the charges of r²SCAN+rVV10's orbitals, which they then hold still. Their energies and forces, of which VASP can warn, aren't used. HSE06's exact exchange is on VASP's coarser grid (PRECFOCK = Fast), which by an estimate puts about 1% of such cases off by 0.02 to 0.05 eV, or over 10% of a small value.", "search": "Paths were searched with the potential PET-MAD (PET-MAD-S 1.6, learned from r²SCAN without spin), with D3(BJ) added. From 1 choice of reacting atoms it relaxed 121 poses with the bonds half made, tried to climb from 14 of them to saddles, and drove the bonds from 10 other starts, and found 11 paths, repeats included. 5 of the lowest paths were then tried in DFT. The record gives one that runs downhill from the gas if there is one, and otherwise the lowest, preferring those without side reactions. Each saddle has a negative curvature in DFT, and was followed down on both sides. A lower path, or another reaction altogether, may exist. Any barrier between the gas and the path's start wasn't searched for in DFT. Beside those counts, a second search from 29 new starts, with another learned potential, offered DFT two further paths. The lowest product was also sought by a second search, from new starts.", "clusters": "A value “on a cluster” is the slab's in HSE06-D3(BJ), plus the named method's less HSE06-D3(BJ)'s on H13FGe5O3, which is cut from each structure around the reacting atoms, with H on its 8 cut bonds. A gas is its own cluster. Those runs are PySCF's, all-electron and scalar-relativistic (X2C), with density fitting and no counterpoise correction. The functionals are in x2c-TZVPPall with added diffuse functions, and the VV10 and rVV10 terms are evaluated on densities that were converged without them. Whatever the cluster leaves out, such as most of a molecule's binding by dispersion, stays the hybrid's. As a test of the cut, the change from r²SCAN+rVV10 to HSE06-D3(BJ) in the barrier differs by 0.01 eV between cluster and slab, or 0% of that value. In six steps of deposition, ωB97M-V's values on a cluster lay a mean 0.07 eV (6%) from its values on the whole slab in our DFT code, mostly binding more, and 0.19 eV (25%) for one adsorption.", "zero_point_terms": "They are harmonic, from the vibrations of 14 atoms at and around the reacting bonds, with all the others held. DFT's are from central differences of 0.03 Å, which soften the turning of an X–H, so that a free H₂'s or HF's reads up to about 200i cm⁻¹. "}, "known_errors": ["Where 17 saddles from the same search were set against experiments, mostly for small molecules on silicon and metals, r²SCAN+rVV10's energy from the gas was off by 0.38 eV on average (70% of their mean size), and too low in 16. Against seven measured activation energies of eliminations from silanes, halodisilanes and germanes in the gas, r²SCAN+rVV10 with zero-point terms was off by 0.18 eV on average (8%), and missed our mark on the changes between like reactions (0.28 eV off, or about 100% of their mean size). On those molecules ωB97M-V (7%) and CCSD(T) (5%) met our marks. The highest step of one atom's removal didn't predict the measured activation energies of eight whole etches of Si and SiO₂, and missed our mark. Three of those, all by halogens or their atoms, had a stage for which no path to a stable product was found, and the other five were off by 0.8 eV on average (about 80%). These checks, and any counts of repeated searches, are from calculations in our DFT code, another code. The quickest 26 of 28 steps that were searched afresh in both codes had the same sort of outcome, though in one a search found only a part of the path. Their r²SCAN+rVV10 barriers and other energies differed by a mean 0.018 eV (under 2%), and by at most 0.05 eV but for two reaction energies (0.13 and 0.28 eV), whose searches probably found different products. The other 2 weren't compared.", "In a random 44 steps with a whole barrier, a harder search from another seed moved that by a mean 0.04 eV (3%), and lowered no highest saddle by over 0.05 eV, but in two it found only a barrier 0.3 or 0.5 eV (5 or 48%) higher. Of eight with a partial or stray path, it lowered one by 1.05 eV (75% of those barriers' mean). Of 11 with no barrier, it gave a saddle in one. ", "Energies are electronic ones, extrapolated to no smearing, with no zero-point, thermal or entropy terms and no spin–orbit coupling. They hold for this slab and coverage, and the slab's size wasn't varied for this case.", "A surface that earlier steps prepared may not be in its lowest form. ", "The earlier steps leave the group in a pit, where its neighbours' new atoms can press on it, and its leaving relieves that strain. "], "reacting_bonds": {"mechanism_searched": "The reacting Ge atom gains F, and the Ge atom from which it parts gains H.", "site_and_mechanism": "directly", "bonds_to_form": ["Ge49–F88", "Ge41–H89"], "bonds_to_break": ["F88–H89", "Ge49–Ge41"]}, "outcome": "One saddle was found on the path.", "values": [{"quantity": "barrier", "definition": "The energy of the saddle less that of the adsorbed complex. The path itself starts 0.11 eV above the latter, and no barrier between those two was calculated.", "eV": {"r²SCAN+rVV10": 1.87, "HSE06-D3(BJ)": 2.07, "rev-vdW-DF2": 1.81, "RPBE": 1.86, "ωB97M-V on a cluster": 2.12}, "agreement": "The slab's 3 methods with dispersion span 0.26 eV, or 14% of r²SCAN+rVV10's value.", "zero_point_term_to_add_eV": {"r²SCAN+rVV10": -0.15}}, {"quantity": "saddle's energy from the gas", "definition": "The energy of the saddle less that of the reactants apart. It's negative where the saddle lies below the gas's level.", "eV": {"r²SCAN+rVV10": 1.24, "HSE06-D3(BJ)": 1.54, "rev-vdW-DF2": 1.25, "RPBE": 1.59, "ωB97M-V on a cluster": 1.61}, "agreement": "The slab's 3 methods with dispersion agree on the sign, and span 0.30 eV, or 24% of r²SCAN+rVV10's value. RPBE, without dispersion, has the same sign as r²SCAN+rVV10.", "zero_point_term_to_add_eV": {"r²SCAN+rVV10": -0.05}}, {"quantity": "reverse barrier", "definition": "The energy of the saddle less that of the path's end.", "eV": {"r²SCAN+rVV10": 1.71, "HSE06-D3(BJ)": 1.88, "rev-vdW-DF2": 1.56, "RPBE": 1.98, "ωB97M-V on a cluster": 2.09}, "agreement": "The slab's 3 methods with dispersion span 0.32 eV, or 19% of r²SCAN+rVV10's value.", "zero_point_term_to_add_eV": {"r²SCAN+rVV10": -0.04}}, {"quantity": "adsorption energy", "definition": "The energy of the adsorbed complex less that of the reactants apart. It's negative where the gas binds, before it reacts. Only places near the reacting sites were searched.", "eV": {"r²SCAN+rVV10": -0.63, "HSE06-D3(BJ)": -0.53, "rev-vdW-DF2": -0.56, "RPBE": -0.27, "ωB97M-V on a cluster": -0.5}, "agreement": "The slab's 3 methods with dispersion agree on the sign, and span 0.10 eV, or 16% of r²SCAN+rVV10's value. RPBE, without dispersion, has the same sign as r²SCAN+rVV10.", "zero_point_term_to_add_eV": {"r²SCAN+rVV10": 0.1}}, {"quantity": "reaction energy", "definition": "The energy of the products apart less that of the reactants apart. It's negative where the step releases energy. The surface after was relaxed from this path's end, and may not be in its lowest form.", "eV": {"r²SCAN+rVV10": 0.01, "HSE06-D3(BJ)": 0.14, "rev-vdW-DF2": 0.11, "RPBE": -0.66, "ωB97M-V on a cluster": -0.01}, "agreement": "The slab's 3 methods with dispersion agree on the sign, and span 0.13 eV.", "zero_point_term_to_add_eV": {"r²SCAN+rVV10": -0.03}}, {"quantity": "reaction energy before anything leaves", "definition": "The energy of the path's end less that of the reactants apart.", "eV": {"r²SCAN+rVV10": -0.47, "HSE06-D3(BJ)": -0.34, "rev-vdW-DF2": -0.31, "RPBE": -0.38, "ωB97M-V on a cluster": -0.47}, "agreement": "The slab's 3 methods with dispersion agree on the sign, and span 0.16 eV, or 34% of r²SCAN+rVV10's value. RPBE, without dispersion, has the same sign as r²SCAN+rVV10.", "zero_point_term_to_add_eV": {"r²SCAN+rVV10": -0.01}}, {"quantity": "desorption energy of what leaves", "definition": "The energy of the products apart less that of the path's end. It includes the surface's relaxation afterwards, and no barrier to it was searched for.", "eV": {"r²SCAN+rVV10": 0.47, "HSE06-D3(BJ)": 0.48, "rev-vdW-DF2": 0.41, "RPBE": -0.28, "ωB97M-V on a cluster": 0.47}, "agreement": "The slab's 3 methods with dispersion agree on the sign, and span 0.07 eV, or 15% of r²SCAN+rVV10's value. RPBE, without dispersion, has the opposite sign to r²SCAN+rVV10.", "zero_point_term_to_add_eV": {"r²SCAN+rVV10": -0.02}}], "rate_constants": {"about": "log₁₀ of rates in s⁻¹ over one saddle at one site, by harmonic transition-state theory. Each takes its method's energies, and r²SCAN+rVV10's quantum vibrations of the atoms that the zero-point terms cover, with those under 50 cm⁻¹ raised to that. The spread is that of the methods with dispersion. It isn't the whole error, since tunnelling, other paths, anharmonic motion and the other atoms' entropy are left out. None is given where a barrier is too low for the theory, or from a molecule that the method binds by under 3kT. They haven't been checked against measurements, and aren't rates of growth or etching.", "tables": [{"of": "From the gas over the saddle. It's for a free site and an ideal gas at 1 Torr, and holds while adsorbed molecules mostly desorb again. None is given where they would mostly fill the site.", "rates": [{"celsius": 25, "log10_per_second": {"r²SCAN+rVV10": -17.3, "HSE06-D3(BJ)": -22.3, "rev-vdW-DF2": -17.4, "RPBE": -23.2, "ωB97M-V on a cluster": -23.5}, "spread_in_decades": 6.2}, {"celsius": 250, "log10_per_second": {"r²SCAN+rVV10": -8.8, "HSE06-D3(BJ)": -11.6, "rev-vdW-DF2": -8.9, "RPBE": -12.1, "ωB97M-V on a cluster": -12.3}, "spread_in_decades": 3.5}, {"celsius": 600, "log10_per_second": {"r²SCAN+rVV10": -4.1, "HSE06-D3(BJ)": -5.8, "rev-vdW-DF2": -4.2, "RPBE": -6.1, "ωB97M-V on a cluster": -6.3}, "spread_in_decades": 2.2}]}, {"of": "From the adsorbed complex over the saddle. The molecule can desorb instead, so this doesn't rank gases by how readily they react.", "rates": [{"celsius": 25, "log10_per_second": {"r²SCAN+rVV10": -16.6, "HSE06-D3(BJ)": -20.0, "rev-vdW-DF2": -15.7, "RPBE": -16.5, "ωB97M-V on a cluster": -20.8}, "spread_in_decades": 5.1}, {"celsius": 250, "log10_per_second": {"r²SCAN+rVV10": -4.0, "HSE06-D3(BJ)": -5.9, "rev-vdW-DF2": -3.4, "RPBE": -3.9, "ωB97M-V on a cluster": -6.4}, "spread_in_decades": 3.0}, {"celsius": 600, "log10_per_second": {"r²SCAN+rVV10": 2.8, "HSE06-D3(BJ)": 1.7, "rev-vdW-DF2": 3.1, "RPBE": null, "ωB97M-V on a cluster": 1.4}, "spread_in_decades": 1.7}]}, {"of": "Backwards from the path's end over the saddle. The molecule can desorb instead, so this doesn't rank gases by how readily they react.", "rates": [{"celsius": 25, "log10_per_second": {"r²SCAN+rVV10": -16.9, "HSE06-D3(BJ)": -19.9, "rev-vdW-DF2": -14.3, "RPBE": null, "ωB97M-V on a cluster": -23.3}, "spread_in_decades": 9.0}, {"celsius": 250, "log10_per_second": {"r²SCAN+rVV10": -4.9, "HSE06-D3(BJ)": -6.5, "rev-vdW-DF2": -3.4, "RPBE": null, "ωB97M-V on a cluster": -8.5}, "spread_in_decades": 5.1}, {"celsius": 600, "log10_per_second": {"r²SCAN+rVV10": 1.6, "HSE06-D3(BJ)": 0.5, "rev-vdW-DF2": 2.4, "RPBE": null, "ωB97M-V on a cluster": -0.6}, "spread_in_decades": 3.0}]}]}, "notes": ["A separate search over sites and conformers found no product of this equation alone that lies more than 0.05 eV below this path's."], "states": {"about": "All of these are r²SCAN+rVV10's, unless a key names another method. An atom's number is its place in the cell, and a bonded neighbour is any atom within about 1.3 times the sum of the covalent radii, which at a saddle can be a mere contact. Energies count from the surface before the step, with any arriving gas far away. An imaginary wavenumber is from DFT's curvature along a direction that the optimiser's model gave, so its size is roughly a lower limit. Stiff vibrations are the harmonic ones above 1300 cm⁻¹, of the atoms around the reacting bonds alone. A slab's gap and edges are those of the whole thin slab at its k-points, surface states and underside included, so they aren't the material's own. Those points omit Γ, so they can overstate even the slab's gap, and serve only to compare states. Where a molecule has no bound empty level, its LUMO is a state of its box. The dipole is the whole cell's, and is positive where its positive end is on top. Bader's charges are left out where their basins were doubtful, and on a slab with covalent bonds between like atoms, where their signs can mislead. Hirshfeld's are on another scale, and are usually several times smaller. ", "in_order": [{"state": "the surface before the step", "is": "a minimum", "lengths_Å": {"Ge49–Ge41": 2.44}, "stiff_vibrations_per_cm": [2045, 3684, 3779, 3781], "bonded_neighbours_Å": {"Ge41": "Ge49 2.44, Ge56 2.45, Ge33 2.46, Ge36 2.48", "Ge49": "O82 1.78, O85 1.79, O80 1.80, Ge41 2.44"}, "hirshfeld_charges_e": {"Ge41": 0.01, "Ge49": 0.43}, "gap_eV": {"r²SCAN+rVV10": 1.49, "HSE06-D3(BJ)": 1.86}, "band_edges_from_the_vacuum_eV": {"r²SCAN+rVV10": {"highest_filled": -4.89, "lowest_empty": -3.4}, "HSE06-D3(BJ)": {"highest_filled": -5.09, "lowest_empty": -3.23}}, "dipole_e_Å": 0.01}, {"state": "the arriving gas", "is": "a molecule of HF", "lengths_Å": {"F88–H89": 0.92}, "stiff_vibrations_per_cm": [4055], "bonded_neighbours_Å": {"F88": "H89 0.92", "H89": "F88 0.92"}, "hirshfeld_charges_e": {"F88": -0.22, "H89": 0.22}, "homo_lumo_gap_eV": {"r²SCAN+rVV10": 9.72, "HSE06-D3(BJ)": 10.73}}, {"state": "the adsorbed complex", "is": "a minimum off the path, the lowest that was found with the gas whole, which may lie at another site", "energy_eV": -0.63, "lengths_Å": {"F88–H89": 0.97, "H89–O80": 1.54, "F88–H84": 2.05}, "stiff_vibrations_per_cm": [2086, 3039, 3663, 3758, 3790], "bonded_neighbours_Å": {"O80": "H81 0.96, Ge49 1.83", "H84": "O82 0.97", "F88": "H89 0.97", "H89": "F88 0.97"}, "hirshfeld_charges_e": {"O80": -0.26, "H84": 0.12, "F88": -0.21, "H89": 0.12}, "gap_eV": {"r²SCAN+rVV10": 1.48, "HSE06-D3(BJ)": 1.85}, "dipole_e_Å": -0.19}, {"state": "the path's start", "is": "a minimum", "energy_eV": -0.52, "lengths_Å": {"Ge49–F88": 3.93, "Ge41–H89": 4.75, "F88–H89": 0.98, "Ge49–Ge41": 2.47}}, {"state": "the saddle", "is": "a saddle", "energy_eV": 1.24, "lengths_Å": {"Ge49–F88": 2.23, "Ge41–H89": 1.81, "F88–H89": 1.36, "Ge49–Ge41": 2.84}, "angles_deg": {"H89–F88–Ge49": 55, "Ge41–Ge49–F88": 75, "F88–H89–Ge41": 158, "Ge49–Ge41–H89": 39}, "imaginary_wavenumber_per_cm": 1015, "stiff_vibrations_per_cm": [2135, 3741, 3743, 3773], "bonded_neighbours_Å": {"Ge41": "H89 1.81, Ge56 2.45, Ge36 2.48, Ge33 2.49, Ge49 2.84", "Ge49": "O80 1.75, O85 1.76, O82 1.77, H89 1.83, F88 2.23, Ge41 2.84", "F88": "Ge49 2.23", "H89": "Ge41 1.81, Ge49 1.83"}, "hirshfeld_charges_e": {"Ge41": 0.04, "Ge49": 0.54, "F88": -0.23, "H89": 0.0}, "gap_eV": {"r²SCAN+rVV10": 1.48, "HSE06-D3(BJ)": 1.85}, "dipole_e_Å": -0.28}, {"state": "the path's end", "is": "a minimum", "energy_eV": -0.47, "lengths_Å": {"Ge49–F88": 1.74, "Ge41–H89": 1.53, "F88–H89": 3.09, "Ge49–Ge41": 4.26}, "stiff_vibrations_per_cm": [2076, 2101, 3735, 3796, 3803], "bonded_neighbours_Å": {"Ge41": "H89 1.53, Ge56 2.43, Ge36 2.45, Ge33 2.46", "Ge49": "F88 1.74, O82 1.74, O80 1.74, O85 1.75", "F88": "Ge49 1.74", "H89": "Ge41 1.53"}, "hirshfeld_charges_e": {"Ge41": 0.05, "Ge49": 0.65, "F88": -0.21, "H89": -0.06}, "gap_eV": {"r²SCAN+rVV10": 1.5, "HSE06-D3(BJ)": 1.87}, "dipole_e_Å": 0.09}, {"state": "the surface after the step", "is": "a minimum", "lengths_Å": {"Ge41–H89": 1.54}, "stiff_vibrations_per_cm": [2056, 2083], "bonded_neighbours_Å": {"Ge41": "H89 1.54, Ge56 2.43, Ge36 2.44, Ge33 2.46", "H89": "Ge41 1.54"}, "hirshfeld_charges_e": {"Ge41": 0.05, "H89": -0.06}, "gap_eV": {"r²SCAN+rVV10": 1.51, "HSE06-D3(BJ)": 1.88}, "band_edges_from_the_vacuum_eV": {"r²SCAN+rVV10": {"highest_filled": -4.94, "lowest_empty": -3.44}, "HSE06-D3(BJ)": {"highest_filled": -5.14, "lowest_empty": -3.26}}, "dipole_e_Å": -0.02}, {"state": "the leaving gas", "is": "a molecule of GeH₃O₃F", "lengths_Å": {"Ge49–F88": 1.73}, "stiff_vibrations_per_cm": [3803, 3809, 3810], "bonded_neighbours_Å": {"Ge49": "F88 1.73, O80 1.74, O82 1.74, O85 1.74", "F88": "Ge49 1.73"}, "hirshfeld_charges_e": {"Ge49": 0.66, "F88": -0.26}, "homo_lumo_gap_eV": {"r²SCAN+rVV10": 6.85, "HSE06-D3(BJ)": 7.93}}]}, "structures": {"about": "Positions in Å of the reacting groups and the atoms that hold them, with the vacuum along +z. The minima and saddles are r²SCAN+rVV10's. The slab is periodic in its plane, so two bonded atoms may be printed a cell apart.", "the path's start": "Ge33 2.78 5.67 12.72; Ge36 5.73 2.91 12.60; Ge41 4.17 4.14 14.08; Ge49 4.53 5.11 16.32; Ge56 3.25 2.17 15.22; O80 2.84 5.60 16.63; H81 2.77 6.05 17.48; O82 5.14 3.99 17.57; H84 4.85 3.08 17.46; O85 5.43 6.52 17.03; H87 6.15 6.17 17.58; F88 5.84 8.81 16.20; H89 5.68 7.91 16.54", "the saddle": "Ge33 2.75 5.66 12.70; Ge36 5.72 2.92 12.60; Ge41 4.14 4.13 14.08; Ge49 4.72 5.12 16.68; Ge56 3.25 2.21 15.31; O80 3.09 5.31 17.32; H81 2.74 6.15 16.99; O82 5.19 3.50 17.23; H84 6.14 3.51 17.43; O85 6.04 6.07 17.34; H87 5.99 6.97 16.98; F88 4.31 6.92 15.45; H89 4.52 5.67 14.96", "the path's end": "Ge33 2.80 5.65 12.70; Ge36 5.68 2.87 12.53; Ge41 4.21 4.13 14.02; Ge49 4.47 6.49 17.56; Ge56 3.32 2.27 15.30; O80 3.01 5.75 16.94; H81 2.29 6.39 16.87; O82 5.56 5.14 17.72; H84 6.33 5.37 18.25; O85 4.30 7.35 19.08; H87 4.40 8.30 18.95; F88 5.09 7.67 16.46; H89 5.08 4.96 14.98"}, "run_times": ["relaxations with the learned potential PET-MAD and D3(BJ), 2 runs (81 to 87 atoms): 99 to 444 s each on 8 vCPUs (AMD EPYC).", "search for the lowest product with the learned potential PET-MAD and D3(BJ), 3 runs (84 to 89 atoms): 134 to 632 s each on 16 vCPUs (AMD EPYC).", "search for the step's paths with the learned potential PET-MAD and D3(BJ) (89 atoms): 4,306 s on 16 vCPUs (AMD EPYC).", "starts for a second search with the learned potential PET-MAD and D3(BJ) (89 atoms): 368 s on 8 vCPUs (AMD EPYC).", "searches for saddles and their ends with a learned potential, and not DFT (89 atoms): 154 s on one shared H100.", "single points on a second search's paths with the learned potential PET-MAD and D3(BJ) (89 atoms): 226 s on 4 vCPUs (AMD EPYC).", "first guesses at the step's saddles with the learned potential PET-MAD and D3(BJ) (89 atoms): 221 s on 16 vCPUs (Intel Xeon).", "relaxations with a learned potential, and not DFT (81 atoms): 18 s on one shared H100.", "checks of the proposed structures with the learned potential PET-MAD and D3(BJ) (89 atoms): 78 s on 8 vCPUs (Intel Xeon).", "single points of a molecule or a capped cluster in HSE06-D3(BJ), ωB97M-V, r²SCAN+rVV10, in a triple-zeta basis, in PySCF, 4 runs (20 to 22 atoms): 210 to 292 s each on 16 vCPUs (Intel Xeon).", "single points of a molecule or a capped cluster in HSE06-D3(BJ), ωB97M-V, r²SCAN+rVV10, in a triple-zeta basis, in PySCF, 3 runs (2 to 14 atoms): 10 to 79 s each on 8 vCPUs (AMD EPYC)."]}